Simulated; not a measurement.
{"material": "Er on Ga₂AsP(001)", "family": "semiconductors under one contact", "design": {"semiconductor": "Ga2AsP", "face": "(001)", "contact": "Er"}, "name": "Er on Ga₂AsP(001)", "semiconductor": "Ga2AsP", "semiconductor_face": "(001)", "contact": "Er", "contact_structure": "hcp", "contact_space_group": "P6_3/mmc", "spin": "none, so any magnetic order is left out", "terminating_element": null, "segregated_element": null, "method": "Periodic cells of alternating semiconductor and contact, each with two interfaces and its own orientation of the contact, which takes the strain. The learned potential PET-MAD chose each cell's endings and arrangement. Our DFT code then relaxed all but the semiconductor's middle in r²SCAN (PAW, 480 eV). A barrier joins r²SCAN's Fermi level to the bulk's HSE06 band edges through the electrostatic potential in that middle, with spin–orbit coupling in the valence edge. It and the interface energy are means of the cell's two interfaces. The interface energy is against the bulk semiconductor and the strained contact, whose strain energy is the learned potential's, at the chemical potentials given, which are in the middle of any range that is left free, and against the pure element for any added atoms. That with no reservoir has each cell at the potentials that favour it least, of those that the two crystals allow with the difference between the two mixed elements held as given. A relaxation has settled once its forces are under 0.12 eV/Å and the next step promises under 0.03 eV, or once they are under 0.35 eV/Å and two steps have gained under 0.03 eV.", "check_against_measurements": {"summary": "The calculated electron barriers were compared with 84 published values, for cleanly laid metals and a few silicides on 16 semiconductors, and their difference between two semiconductors under one contact was 0.42 eV off (root mean square), or 0.38 eV without two partly finished cases. Diamond, SiC, GaN and ZnO were then set aside, as their barriers had been 0.6 to 1.2 eV off in separate checks of changing the contact, and on the other eleven it was 0.30 eV off, against 0.58 eV for predicting none, with barriers that were 0.16 eV too low on average, and nearly 0.4 eV on ZnS, ZnTe and CdTe. The difference between two contacts on one III–V crystal was worse than predicting none, and so was that between two nitrides or other such compounds on Si or Ge. On Ge, counting a later comparison, six of the seven contacts that were calculated under 0.35 eV measure 0.49 to 0.60. The ordered alloys, InAs, GaSb, AlSb, AlP, BP, BAs, BeTe, CdSe, the polar faces of CdS, compound contacts on any of these but Si and Ge, hole barriers, interface energies and the effect of changing the face are unchecked.", "properties": {"electron barrier": {"bar": "missed, with an error in a change of 0.42 eV, against a bar of 0.40 and 1.50 for predicting no change, once two partly finished cases are counted", "least_change_taken_as_resolved": "0.45 eV"}}, "failed": {"a barrier's change between two contacts on one III–V crystal": "an error in a change of 0.22 eV, against a bar of 0.40 and 0.17 for predicting no change", "a barrier's change between two nitrides or other such compounds on Si or Ge": "an error in a change of 0.36 eV, against a bar of 0.40 and 0.26 for predicting no change"}}, "known_limit": "Where our DFT code holds a lanthanide's 4f shell in the core, it uses pslibrary's PAW files with an added f projector. That projector was set by agreement with VASP, so a repeat in VASP isn't wholly independent.", "notes": ["arsenic's chemical potential is against its layers as r²SCAN relaxed them, which lie much further apart than in grey arsenic", "the 4f electrons of Er are held in the core, as for a trivalent atom", "every interface is clean and at 0 K; the search lets the outer 3 to 4 Å of each crystal mix, which for a reactive metal can take up most or all of the contact, as that may be only 11 Å thick", "the search is short and can miss the lowest arrangement, and the barriers have no image lowering or band bending", "the k-mesh is shifted to leave out the zone's centre, so states at a band's very edge aren't sampled; a negative barrier means that the Fermi level lies in the band, and its size is rough", "VASP supplied the band edges' small steps from the k-mesh to the true extrema, and the spin–orbit shift", "the learned potential was given Y in place of Er", "the two mixed elements' chemical potentials differ as the energies of formation of GaAs and GaP do, or as nearly as the contact allows", "Ga₂AsP is an ordered crystal, which stands for the alloy with equal parts"], "caution": "Some of these results are doubtful; see the notes after them.", "electron_barrier_eV": 0.86, "hole_barrier_eV": 0.95, "hse06_band_gap_eV": 1.81, "interface_energy_J_per_m2": -4.2, "interface_energy_with_no_reservoir_J_per_m2": -3.74, "values_are": "means over the cells", "cells_without_a_result": 0, "barrier_standard_error_eV": 0.47, "barrier_standard_error_is": "from the difference between a cell's two interfaces", "chemical_potentials_against_the_elements_eV": {"Ga": -0.44, "As": -0.44, "P": -0.59, "Er": 0.0}, "cells": [{"contact_face": "(10-10)", "contact_strains_percent": [3.4, 0.5], "area_angstrom2": 61.8, "formula": "As22Er30Ga36P22", "electron_barrier_eV": 0.86, "hole_barrier_eV": 0.95, "interface_energy_J_per_m2": -4.2, "rough_electron_barriers_at_the_semiconductors_upper_and_lower_faces_from_the_field_in_its_middle_eV": [1.32, 0.39], "depth_of_the_deepest_atom_whose_bonding_differs_from_the_bulks_angstrom": 4.3, "k_mesh": [6, 2, 1], "largest_force_eV_per_angstrom": 0.113, "relaxation_settled": true, "thickest_mixed_layer_angstrom": 7.3, "contact_atoms": 30, "contact_atoms_over_3.6_angstrom_from_the_semiconductors": 1, "structure_from_the_learned_potential": {"lattice_angstrom": [[3.93, 3.931, 0.0], [-7.861, 7.861, 0.0], [0.969, 1.264, 41.107]], "species": ["P", "P", "Er", "Er", "Ga", "P", "P", "Er", "As", "Er", "Ga", "Er", "As", "Er", "Ga", "Ga", "Er", "Er", "Er", "As", "As", "As", "As", "Ga", "Ga", "Ga", "Ga", "P", "P", "P", "P", "Ga", "Ga", "Ga", "Ga", "As", "As", "As", "As", "Ga", "Ga", "Ga", "Ga", "P", "P", "P", "P", "Ga", "Ga", "Ga", "Ga", "As", "As", "As", "As", "Ga", "Ga", "Ga", "Ga", "P", "P", "P", "P", "Ga", "Ga", "Ga", "Ga", "As", "As", "As", "As", "Ga", "Ga", "Ga", "Ga", "P", "P", "P", "P", "Ga", "Ga", "Ga", "As", "Er", "Ga", "Er", "Er", "As", "Er", "Er", "Er", "Er", "Er", "As", "P", "P", "As", "Er", "Er", "Er", "Er", "Er", "Er", "Er", "Er", "Er", "Er", "Er", "Er", "Er"], "cartesian_positions_angstrom": [[-4.071, 7.477, -18.063], [-0.936, 4.684, -17.873], [-6.058, 8.601, -16.454], [-2.36, 6.323, -16.188], [-0.797, 2.351, -16.781], [-4.441, 4.514, -16.28], [-8.077, 6.739, -16.656], [0.811, 7.008, -14.37], [-6.028, 8.175, -13.546], [0.137, 2.508, -13.067], [-1.445, 5.17, -13.375], [-3.926, 10.011, -13.883], [-2.095, 7.792, -13.569], [-4.269, 6.047, -13.22], [2.2, 4.352, -13.346], [0.576, 5.433, -11.906], [-2.021, 3.984, -10.643], [-6.047, 7.937, -10.723], [-1.944, 7.724, -10.777], [-0.03, 2.025, -9.966], [-3.931, 9.803, -9.984], [-4.089, 5.909, -10.126], [0.013, 5.928, -9.576], [1.932, 2.104, -8.415], [-1.831, 1.852, -8.286], [-2.091, 9.822, -8.295], [-2.068, 5.881, -8.204], [-1.974, 7.874, -6.962], [-5.897, 7.905, -7.034], [1.985, 3.903, -6.928], [-1.973, 3.88, -6.963], [-3.93, 3.931, -5.61], [-3.93, 7.862, -5.61], [0.0, 0.0, -5.61], [0.0, 3.931, -5.61], [-3.93, 5.896, -4.171], [-3.93, 9.827, -4.171], [0.0, 1.965, -4.171], [0.0, 5.896, -4.171], [-1.965, 9.827, -2.731], [-5.896, 9.827, -2.731], [1.965, 5.896, -2.731], [-1.965, 5.896, -2.731], [-1.965, 7.862, -1.39], [-5.896, 7.862, -1.39], [1.965, 3.931, -1.39], [-1.965, 3.931, -1.39], [-3.93, 3.931, -0.048], [-3.93, 7.862, -0.048], [0.0, 0.0, -0.048], [0.0, 3.931, -0.048], [-3.93, 5.896, 1.39], [-3.93, 9.827, 1.39], [0.0, 1.965, 1.39], [0.0, 5.896, 1.39], [-1.965, 9.827, 2.83], [-5.896, 9.827, 2.83], [1.965, 5.896, 2.83], [-1.965, 5.896, 2.83], [-1.965, 7.862, 4.172], [-5.896, 7.862, 4.172], [1.965, 3.931, 4.172], [-1.965, 3.931, 4.172], [-3.93, 3.931, 5.513], [-3.93, 7.862, 5.513], [0.0, 0.0, 5.513], [0.0, 3.931, 5.513], [-3.918, 5.876, 6.934], [-3.916, 9.841, 6.978], [-0.012, 1.948, 6.928], [-0.004, 5.922, 6.999], [1.923, 1.992, 8.367], [2.009, 5.935, 8.41], [-5.837, 5.915, 8.389], [-2.015, 5.923, 8.424], [-1.816, 3.971, 9.823], [1.787, 3.954, 9.729], [-5.694, 7.886, 9.751], [-2.147, 7.91, 9.795], [-3.914, 11.403, 10.473], [-0.028, 7.491, 10.616], [-3.917, 8.914, 11.538], [-0.04, 1.164, 12.522], [-2.018, 3.079, 12.737], [-0.07, 5.024, 11.658], [1.942, 3.071, 12.522], [-5.933, 7.022, 12.69], [-3.956, 5.105, 12.724], [-1.991, 7.041, 12.783], [-4.042, 8.928, 15.046], [0.008, 1.116, 15.339], [-0.053, 4.92, 15.036], [-3.889, 5.083, 15.604], [-5.996, 6.948, 15.844], [1.962, 3.074, 15.235], [-1.931, 7.041, 15.649], [-2.037, 2.968, 15.87], [-6.209, 7.979, 18.725], [-2.705, 8.568, 18.01], [2.245, 3.392, 17.923], [-0.39, 6.266, 18.027], [-3.605, 5.415, 19.505], [0.322, 1.475, 21.95], [-1.012, 2.814, 18.76], [-4.258, 9.914, 20.867], [0.999, 4.723, 20.983], [-1.568, 7.334, 21.277], [-5.06, 6.762, 22.812], [-1.64, 1.509, 24.995], [-2.257, 4.235, 22.775]]}, "structure_relaxed_in_r2scan": {"lattice_angstrom": [[3.93, 3.931, 0.0], [-7.861, 7.861, 0.0], [0.868, 1.273, 40.687]], "species": ["P", "P", "Er", "Er", "Ga", "P", "P", "Er", "As", "Er", "Ga", "Er", "As", "Er", "Ga", "Ga", "Er", "Er", "Er", "As", "As", "As", "As", "Ga", "Ga", "Ga", "Ga", "P", "P", "P", "P", "Ga", "Ga", "Ga", "Ga", "As", "As", "As", "As", "Ga", "Ga", "Ga", "Ga", "P", "P", "P", "P", "Ga", "Ga", "Ga", "Ga", "As", "As", "As", "As", "Ga", "Ga", "Ga", "Ga", "P", "P", "P", "P", "Ga", "Ga", "Ga", "Ga", "As", "As", "As", "As", "Ga", "Ga", "Ga", "Ga", "P", "P", "P", "P", "Ga", "Ga", "Ga", "As", "Er", "Ga", "Er", "Er", "As", "Er", "Er", "Er", "Er", "Er", "As", "P", "P", "As", "Er", "Er", "Er", "Er", "Er", "Er", "Er", "Er", "Er", "Er", "Er", "Er", "Er"], "cartesian_positions_angstrom": [[-3.988, 7.539, -17.852], [-0.874, 4.732, -17.677], [-6.022, 8.72, -16.389], [-2.327, 6.339, -16.046], [-0.822, 2.507, -16.458], [-4.344, 4.516, -16.149], [-7.975, 6.796, -16.44], [0.726, 6.951, -14.247], [-6.023, 8.22, -13.505], [0.09, 2.525, -13.075], [-1.562, 5.18, -13.25], [-4.029, 10.134, -13.686], [-2.27, 7.856, -13.537], [-4.392, 6.02, -13.33], [2.1, 4.446, -13.224], [0.403, 5.389, -11.805], [-2.069, 4.007, -10.563], [-6.131, 7.917, -10.72], [-2.046, 7.627, -10.783], [-0.036, 2.061, -9.929], [-3.991, 9.761, -10.011], [-4.262, 5.843, -10.437], [-0.019, 5.996, -9.522], [1.929, 2.1, -8.408], [-1.849, 1.85, -8.274], [-2.063, 9.796, -8.38], [-2.142, 5.871, -8.215], [-1.967, 7.878, -6.957], [-5.906, 7.887, -7.061], [1.982, 3.898, -6.919], [-1.958, 3.87, -6.939], [-3.93, 3.931, -5.61], [-3.93, 7.862, -5.61], [0.0, 0.0, -5.61], [0.0, 3.931, -5.61], [-3.93, 5.896, -4.171], [-3.93, 9.827, -4.171], [0.0, 1.965, -4.171], [0.0, 5.896, -4.171], [-1.965, 9.827, -2.731], [-5.896, 9.827, -2.731], [1.965, 5.896, -2.731], [-1.965, 5.896, -2.731], [-1.965, 7.862, -1.39], [-5.896, 7.862, -1.39], [1.965, 3.931, -1.39], [-1.965, 3.931, -1.39], [-3.93, 3.931, -0.048], [-3.93, 7.862, -0.048], [0.0, 0.0, -0.048], [0.0, 3.931, -0.048], [-3.93, 5.896, 1.39], [-3.93, 9.827, 1.39], [0.0, 1.965, 1.39], [0.0, 5.896, 1.39], [-1.965, 9.827, 2.83], [-5.896, 9.827, 2.83], [1.965, 5.896, 2.83], [-1.965, 5.896, 2.83], [-1.965, 7.862, 4.172], [-5.896, 7.862, 4.172], [1.965, 3.931, 4.172], [-1.965, 3.931, 4.172], [-3.93, 3.931, 5.513], [-3.93, 7.862, 5.513], [0.0, 0.0, 5.513], [0.0, 3.931, 5.513], [-3.897, 5.874, 6.94], [-3.871, 9.831, 6.965], [-0.003, 1.949, 6.928], [-0.008, 5.902, 6.985], [1.974, 1.973, 8.345], [1.994, 5.908, 8.421], [-5.795, 5.882, 8.44], [-1.998, 5.853, 8.471], [-1.848, 3.897, 9.841], [1.866, 3.894, 9.681], [-5.637, 7.91, 9.776], [-2.151, 7.866, 9.826], [-3.871, 11.467, 10.486], [-0.039, 7.482, 10.679], [-3.955, 8.97, 11.596], [-0.066, 1.299, 12.486], [-2.024, 3.275, 12.772], [-0.061, 5.275, 12.145], [1.884, 3.243, 12.464], [-6.017, 7.127, 12.73], [-4.019, 5.238, 12.747], [-2.026, 7.154, 12.802], [-4.078, 9.029, 14.957], [-0.065, 1.188, 15.278], [-0.05, 5.053, 15.028], [-3.952, 5.157, 15.587], [-6.02, 7.044, 15.719], [1.9, 3.131, 15.221], [-2.005, 7.12, 15.669], [-2.046, 3.098, 15.824], [-6.294, 7.983, 18.573], [-2.792, 8.585, 17.941], [2.172, 3.425, 17.88], [-0.48, 6.33, 18.005], [-3.669, 5.513, 19.385], [0.274, 1.447, 21.726], [-1.101, 2.853, 18.67], [-4.302, 9.874, 20.659], [0.963, 4.721, 20.85], [-1.622, 7.373, 21.102], [-5.06, 6.812, 22.608], [-1.609, 1.55, 24.66], [-2.279, 4.239, 22.464]]}}], "notes_on_the_results": {"notes": ["in cell 1 the two interfaces together are rich in the semiconductor's anions, as the search could choose among a face's endings and add atoms; a real contact with fewer to draw on could have another barrier", "in its cell the two crystals have mixed, so the interface isn't abrupt: the barrier there is that of the mixed layer found, and not of the contact's own crystal and face, and the interface energy includes the heat of that reaction, as far as this thin cell and short search let it go", "the search could add or remove atoms at the chemical potentials given, as if from a reservoir, and the interface energy includes what that gained; had the two crystals been their only source, with pure elements left over or the alloy's proportions shifted, the same cells would give −3.74 J/m², or less if those elements reacted in turn", "the learned potential has this contact's own cell up to 4% from r²SCAN's, so its choice of cells, and the strain energy that the interface energy rests on, are less sure", "along (001) this ordered alloy is a stack of pure planes, and the search tried only three of each face's four endings, so which parent compound's layer meets the contact, and a surplus of up to a plane, may come from that limit or from only a slight preference"]}, "run_times": ["structure search with the learned potential PET-MAD, 2 runs (110 to 154 atoms): 549 to 653 s each on 16 vCPUs (AMD EPYC).", "r²SCAN relaxation in our DFT code (110 atoms): 169 s on 16 vCPUs (AMD EPYC).", "r²SCAN single point in our DFT code (110 atoms): 687 s on 16 vCPUs (Intel Xeon)."]}